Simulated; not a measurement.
{"compound": "Ni(C8H17N4)2", "formula": "C16H34N8Ni", "g_per_mol": 397.2, "ligands_with_charges_guessed_from_their_bond_lengths": {"C8H17N4": "CN(C)N=CC=N[N-]C(C)(C)C, bound by 2 N"}, "crystal": "The start is a measured structure (at 100 K, Lakmal C. Kalutarage et al., 2013, doi:10.1021/ic302787z; COD 4333786). As it's used here, it's in P-1 and is made of molecules, with 2 C16H34N8Ni in a primitive cell.", "method": "Plane-wave PAW DFT in VASP 6.6.1, at 520 eV, without spin–orbit coupling. rev-vdW-DF2 relaxed the crystal, with its cell and in its starting symmetry unless a mode at Γ proved clearly unstable, and the free molecule. r²SCAN-D4, r²SCAN+rVV10 and, in all but the dearest crystals, PBE0-D4 are single points on those structures. The compound is taken to stay this crystal and to evaporate whole: melting, other crystal forms, the loss of a ligand and decomposition weren't calculated, so a value doesn't show that it can be sublimed. Each molecule is in a cube that keeps it over 9 Å from its images, with a dipole correction. The crystal's k-mesh is 2×2×2 for its energies, in a primitive cell of 8.9×9.0×14.2 Å, and repeats over at least 10.5 Å for its relaxation. PBE0's exact exchange is cut off at 7 Å in both phases. No larger or smaller molecule was tried in the vapour. Its vibrations weren't calculated, so it has no vapour pressure, and the crystal's stability is untested.", "known_errors": ["In a check against measurements, rev-vdW-DF2 met our marks for enthalpies and temperatures, but missed our mark for changes between like compounds. They're mostly halides, carbonyls, cyclopentadienyls and β-diketonates, with no amide or alkoxide. Some vibrations, single points and gases' shapes were redone after its first scores.", "On 69 measured crystals the enthalpy's mean error was 13% in rev-vdW-DF2, 13% in r²SCAN-D4, 19% in r²SCAN+rVV10 and 11% in PBE0-D4, with biases of +8%, +3%, +17% and +3%. Part of that is the measurements', as two of one compound differ by 13% on average, in the 39 that have several. In rev-vdW-DF2 the change between 92 like pairs was off by 14 kJ/mol (81% of its mean size), with the right sign in 40 of the 53 changes of 10 kJ/mol or more.", "On 29, the kelvins at which a measured pressure is reached were off by 8%, 12%, 8% and 12%, in that order of methods, and the pressures by a mean 1.0, 1.6, 1.0 and 1.7 powers of ten. For the 16 metal-organics, hypothetical packings included, log10 of the calculated pressure over the measured one averaged +1.2, +1.9, +0.1 and +2.4, and 9 M(acac)3's entropies of sublimation were 12 to 20% too high, which r²SCAN+rVV10's high enthalpies offset.", "Hypothetical packings were off by 24% in 25 enthalpies and 15% in 6 temperatures, in rev-vdW-DF2. The worst temperature, ZrBr4's, was off by -44%.", "A second DFT program, our DFT code, repeated 44 early crystals' static energies on the same structures. It differed by a mean 1.5% in r²SCAN+rVV10, but was always lower in rev-vdW-DF2: by 4 to 7% for compounds with carbon, and by up to 18% for halides.", "In small crystals, 680 eV (six tested) or finer grids (five) moved the static energies by 0.6% at most. Another 3 Å on the least vacuum and the mesh's least repeat (eleven) moved them by up to 0.3%, or 2% in SbI3. A larger cell for the vibrations moved six crystals' entropies by up to 1.6%, and their lowest optical modes by up to 7%, but in 39 whose first cell had forces of over 0.04 eV/Å it moved the entropy by up to 6%, and in 17 of those a low mode by 10 to 58%. ", "For a random 30 early molecules of over 35 atoms, a longer search of the gas's shapes, from another seed, gained at most 0.6 kJ/mol (0.3% of the static energy). "], "spin": {"net_unpaired_electrons": "2", "about": "The lowest that was found in r²SCAN, for the molecule in its starting shape. It's held in both phases, with the crystal's molecules parallel.", "others_in_kJ_per_mol_above_it": {"0": 88}}, "sublimation": [{"change": "Ni(C8H17N4)2, crystal → Ni(C8H17N4)2, gas", "static_energy_kJ_per_mol": {"rev-vdW-DF2": 137.0, "r²SCAN-D4": 124.7, "r²SCAN+rVV10": 144.9, "PBE0-D4": 116.1, "range": "28.8 kJ/mol, 22% of their mean size"}, "enthalpy_at_298_K_kJ_per_mol_guessed_as_2RT_less": {"rev-vdW-DF2": 132.0, "r²SCAN-D4": 119.7, "r²SCAN+rVV10": 140.0, "PBE0-D4": 111.2, "range": "28.8 kJ/mol, 23% of their mean size"}}], "parts_of_the_first_static_energy_kJ_per_mol": {"parting_the_rigid_molecules_in_rev-vdW-DF2": 140.8, "their_relaxing_in_the_gas_in_rev-vdW-DF2": -3.8, "the_D4_term_of_r²SCAN-D4": 83.4, "the_D4_term_of_PBE0-D4": 130.8}, "in_rev-vdW-DF2": {"mean_bonds_Å": {"measured": {"Ni–N": 1.951}, "relaxed_crystal": {"Ni–N": 1.943}, "gas": {"Ni–N": 1.937}}, "crystal": {"density_g_per_cm3": 1.324, "short_contacts_between_molecules_Å": {"H···H": 2.13, "C···C": 3.3, "C···H": 2.76}, "space_group": "P-1", "hall_symbol": "-P 1", "cell_Å_and_degrees": [8.854, 8.951, 14.188, 98.616, 90.86, 115.862], "fractional_sites": "Ni 0.4645 0.1503 0.2628; N 0.7165 0.0577 0.1779; N 0.4094 0.4412 0.3440; N 0.1701 0.8941 0.1385; N 0.2917 0.9380 0.4091; N 0.3463 0.9680 0.1523; N 0.3504 0.0977 0.3775; N 0.6773 0.1447 0.2472; N 0.4602 0.3664 0.2745; C 0.6021 0.9496 0.1084; C 0.3459 0.3681 0.4190; C 0.4275 0.9018 0.0963; C 0.3166 0.2071 0.4355; C 0.0851 0.7504 0.0616; C 0.1039 0.0180 0.1444; C 0.1109 0.8361 0.3799; C 0.3891 0.8490 0.3732; C 0.9720 0.3696 0.2687; C 0.7802 0.3491 0.3995; C 0.8839 0.1304 0.3614; C 0.3759 0.5000 0.1560; C 0.6661 0.6469 0.2441; C 0.5867 0.3894 0.1193; C 0.8282 0.2485 0.3190; C 0.5224 0.4758 0.1987; H 0.6516 0.8865 0.0542; H 0.3134 0.4455 0.4740; H 0.3586 0.8029 0.0350; H 0.2600 0.1691 0.5017; H 0.1145 0.7811 0.9889; H 0.1170 0.6473 0.0717; H 0.9489 0.7058 0.0665; H 0.1663 0.1162 0.2076; H 0.1250 0.0788 0.0797; H 0.9677 0.9563 0.1514; H 0.0850 0.8043 0.3008; H 0.0402 0.9049 0.4091; H 0.0682 0.7191 0.4098; H 0.3800 0.8209 0.2939; H 0.3413 0.7290 0.4002; H 0.5220 0.9250 0.4007; H 0.0027 0.2984 0.2083; H 0.9366 0.4601 0.2413; H 0.0861 0.4412 0.3189; H 0.7410 0.4371 0.3725; H 0.8906 0.4228 0.4521; H 0.6770 0.2653 0.4366; H 0.7852 0.0500 0.4025; H 0.9990 0.2054 0.4102; H 0.9108 0.0503 0.3043; H 0.2743 0.3780 0.1209; H 0.4211 0.5832 0.1023; H 0.3240 0.5577 0.2122; H 0.6229 0.7095 0.3027; H 0.7104 0.7299 0.1903; H 0.7732 0.6303 0.2727; H 0.6940 0.3715 0.1461; H 0.6276 0.4681 0.0631; H 0.4866 0.2648 0.0868"}, "gas": {"Ni(C8H17N4)2": {"search": "The learned potential OrbMol-v2 relaxed 56 shaken starts, with any groups turned, and no other isomer tried. DFT relaxed the shape that it has in the crystal's start, and the potential's lowest. They ended within 0.3 kJ/mol.", "ligand_atoms_at_bonding_distance": "Ni has 4 N", "dipole_D_in_r²SCAN": 4.14, "structure_Å": "Ni 0.038 -0.040 -0.078; N 1.935 -0.447 2.088; N -2.810 -0.083 -0.714; N 1.348 2.250 -1.334; N 0.964 -1.337 -2.614; N 1.347 1.425 -0.202; N -0.134 -0.911 -1.796; N 0.927 -0.895 1.389; N -1.850 0.333 0.060; C 2.541 0.695 1.781; C -2.555 -0.816 -1.803; C 2.310 1.569 0.694; C -1.310 -1.199 -2.330; C 2.320 3.326 -1.400; C 0.010 2.654 -1.748; C 1.161 -0.430 -3.752; C 2.191 -1.474 -1.839; C -0.019 -2.064 3.355; C -0.645 -2.785 1.034; C 1.667 -3.218 1.890; C -3.203 2.351 0.587; C -3.335 0.301 2.039; C -1.264 1.717 2.038; C 0.482 -2.242 1.913; C -2.411 1.178 1.183; H 3.357 0.965 2.454; H -3.446 -1.130 -2.350; H 3.011 2.404 0.614; H -1.315 -1.782 -3.260; H 2.197 4.079 -0.591; H 3.345 2.927 -1.361; H 2.185 3.832 -2.364; H -0.657 1.784 -1.736; H -0.413 3.436 -1.082; H 0.065 3.052 -2.772; H 1.484 0.579 -3.421; H 0.232 -0.342 -4.331; H 1.934 -0.860 -4.405; H 2.589 -0.504 -1.478; H 2.943 -1.947 -2.487; H 2.010 -2.122 -0.974; H 0.784 -1.660 3.987; H -0.873 -1.371 3.388; H -0.345 -3.033 3.765; H -1.510 -2.105 1.012; H -0.980 -3.753 1.438; H -0.309 -2.945 -0.001; H 2.035 -3.364 0.862; H 1.353 -4.198 2.282; H 2.492 -2.835 2.505; H -2.552 2.983 -0.038; H -3.613 2.976 1.396; H -4.031 1.980 -0.033; H -4.155 -0.099 1.426; H -3.762 0.893 2.864; H -2.778 -0.544 2.474; H -0.656 0.905 2.464; H -1.681 2.307 2.868; H -0.599 2.371 1.454"}}}, "run_times": ["r²SCAN single point on a molecule, to choose its spin, in VASP, 2 runs (59 atoms): 76 to 163 s each on 16 vCPUs (AMD EPYC).", "rev-vdW-DF2 relaxation of a crystal and its cell in VASP (118 atoms): 1,364 s on 16 vCPUs (Intel Xeon).", "single points on a crystal, up to r²SCAN+rVV10, in VASP (118 atoms): 1,715 s on 16 vCPUs (Intel Xeon).", "single points on a crystal, up to PBE0, in VASP (118 atoms): 9,674 s on 32 vCPUs (AMD EPYC).", "rev-vdW-DF2 single point on a molecule in its crystal's shape, in VASP (59 atoms): 349 s on 16 vCPUs (AMD EPYC).", "a search of a molecule's shapes, with the learned potential OrbMol-v2 (59 atoms): 183 s on 8 vCPUs (Intel Xeon).", "rev-vdW-DF2 relaxation of a molecule in VASP, 2 runs (59 atoms): 1,267 to 1,347 s each on 16 vCPUs (AMD EPYC, Intel Xeon).", "single points on a molecule, up to r²SCAN+rVV10, in VASP (59 atoms): 2,444 s on 16 vCPUs (AMD EPYC).", "single points on a molecule, up to PBE0, in VASP (59 atoms): 3,602 s on 16 vCPUs (AMD EPYC)."]}